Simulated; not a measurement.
{"formula": "CaCrCoP2", "space_group": "I-4m2", "property": "orbital make-up of the electronic states", "method": {"name": "r²SCAN, with Löwdin's projections of the states", "program": "our DFT code", "known_error": "In our tests on 61 crystals, our DFT code and VASP agreed within 0.05 eV on a centre and 1 point on a share nine times in ten, but another choice of orbitals often changes a share by 10 to 60% of itself, and typically moves a centre by 0.1 eV, or by 0.3 for an early metal's d and 0.7 for a metal's p."}, "notes": ["Our DFT code projects the states on free atoms' orbitals, made orthogonal by Löwdin's method, and our own script averages over energy, so counts and shares are approximate.", "A shell's centre is the mean energy of the middle 80% of its filled states, over all its element's atoms, and its marks are the means around their 10% and 90% points. Its count includes its share of the bonds, so a formally empty shell has one too.", "Energies are from the Fermi level, and states are counted down to −12 eV, or −17 for Cr 3d and P 3p. A shell may have gaps between its marks, so its centre is a mean and needn't be a level. Weight in a distant band can pull a mark far out, and the centre too.", "Densities of states are of both spins, and are converged to about 5%, except beside narrow peaks and in dips. Those at the Fermi level are averaged over about 0.1 eV, so beside a steep edge they take in its tail.", "The rest of the states lies in shells that aren't named, such as most elements' outer s, or in no orbital, as between the atoms. Most metals' empty p shells aren't projected on, so their neighbours' counts and shares take in part of that weight.", "The empty d shell of Ca is projected on for the shares, and not for the counts.", "The d shell of Ca is wide enough to take in part of the neighbours' states, so its weight at the Fermi level can be too high.", "The remaining notes are on the crystal's structure and ground state.", "r²SCAN puts the magnetic metals Cr, Fe and Co too low in energy beside many of their compounds, so one that has been made can seem unstable, most of all where that element is among its competing phases.", "r²SCAN can give a metal moments that are too large, or that the real one lacks, and can choose the wrong order."], "values": {"filled_shells": {"Cr 3d": {"electrons_per_atom": 5.3, "centre_eV": -2.5, "lower_mark_eV": -5.7, "upper_mark_eV": -0.7}, "Co 3d": {"electrons_per_atom": 8.0, "centre_eV": -2.01, "lower_mark_eV": -4.3, "upper_mark_eV": -0.6}, "P 3p": {"electrons_per_atom": 4.0, "centre_eV": -4.28, "lower_mark_eV": -5.9, "upper_mark_eV": -1.8}}, "states_at_the_fermi_level_per_eV_per_atom": 0.43, "mean_states_per_eV_per_atom_in_ranges_from_the_fermi_level": {"−1.5 to 0 eV": 0.83, "−0.3 to 0 eV": 0.49, "0 to 0.3 eV": 0.33, "0 to 1.5 eV": 0.62}, "shares_at_the_fermi_level_percent": {"Co 3d": 37, "Cr 3d": 24, "P 3p": 21, "Ca 3d": 9, "the rest": 9}, "states_at_the_fermi_level_per_eV_per_atom_of_its_element": {"Ca 3d": 0.19, "Cr 3d": 0.52, "Co 3d": 0.79, "P 3p": 0.23}}, "structure": {"cell": {"a": 3.849, "c": 10.734}, "sites": [["Ca", "2a", 0, 0, 0], ["Cr", "2c", 0, 0.5, 0.25], ["Co", "2d", 0, 0.5, 0.75], ["P", "4e", 0, 0, 0.3614]], "relaxed_in": "r²SCAN", "starting_structure": "a calculated one from the Alexandria database"}, "ground_state": {"method": "r²SCAN", "program": "our DFT code", "energy_above_hull_meV_per_atom": 39, "magnetic_order": "antiferromagnetic"}, "notes_on_the_results": {"notes": ["Within 1.5 eV of the Fermi level the density of states, per eV and atom and averaged over about 0.1 eV, is highest (1.37) at −1.30 eV. It stays above half of that from −2.48 to −0.68 eV, which reaches beyond those 1.5 eV. Within 1.5 eV of the Fermi level it is lowest (0.30) at +0.25 eV."]}, "run_times": {"this_property": ["Our DFT code, r²SCAN single point with density of states, 2 runs (10 atoms, 324 k-points, 1,734-point k-mesh for the density of states, spin-polarised): 28 to 33 s each on 16 vCPUs (AMD EPYC).", "Of these, the runs added for the analysis of the shells (methods run: r²SCAN) used 8.8 vCPU-minutes.", "Of these, the runs added for the analysis of the Fermi level (methods run: r²SCAN) used 7.5 vCPU-minutes.", "A calculation may also rest on runs that weren't added for it."]}}